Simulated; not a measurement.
{"formula": "Hf4GePN2", "space_group": "P-6m2", "property": "Bader charges", "method": {"name": "r²SCAN, with Bader's analysis of the density", "program": "our DFT code", "known_error": "In our tests on over 100 crystals, our DFT code's and VASP's mean charges of an element differed by 0.01 e in the median, and by about 0.3 e at most, in perchlorates, where our DFT code's match a calculation with all the electrons."}, "notes": ["Sites are numbered by element in the order of the structure's list, and are given only where an element's atoms differ by 0.05 e or more.", "A Bader charge is not an oxidation state: in a salt it's usually smaller, and in an alloy it also counts how the atoms share the space.", "Our own script averages the atoms' charges, and gives any maximum of the density on a bond between two like atoms of a non-metal or metalloid to those atoms.", "Electrons between the atoms, as in an electride, count as an atom's unless the density has a maximum there.", "The values leave out spin–orbit coupling."], "values": {"mean_charges_e": {"Hf": 1.73, "Ge": -1.27, "P": -1.65, "N": -2.01}, "charges_of_unlike_sites_e": {"Hf1": 1.8, "Hf2": 1.66}, "mean_basin_volumes_Å3": {"Hf": 12.8, "Ge": 23.1, "P": 20.3, "N": 12.4}}, "structure": {"cell": {"a": 3.312, "c": 12.556}, "sites": [["Hf", "2g", 0, 0, 0.3595], ["Hf", "2h", "1/3", "2/3", 0.1647], ["Ge", "1a", 0, 0, 0], ["P", "1d", "1/3", "2/3", 0.5], ["N", "2i", "2/3", "1/3", 0.2603]], "relaxed_in": "r²SCAN", "starting_structure": "a calculated one from the Open Quantum Materials Database"}, "ground_state": {"method": "r²SCAN", "program": "our DFT code", "energy_above_hull_meV_per_atom": 124, "magnetic_order": "none"}, "run_times": {"this_property": ["Our DFT code, r²SCAN single point with Bader charges (8 atoms, 900 k-points): 27 s on 4 vCPUs (AMD EPYC)."]}}